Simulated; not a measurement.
{"formula": "Ag5GeO4", "space_group": "P2_1/c", "property": "refractive index and optical absorption", "method": {"name": "r²SCAN by independent particles, moved to HSE06's gap, without excitons, local fields, phonons or spin–orbit coupling", "program": "dft", "known_error": "In our tests on 54 crystals with direct gaps over 1.2 eV, it missed the refractive index measured below the gap by 3% on average, while Abbe numbers were about a quarter too high, and absorption near the edge was often only half the measured."}, "notes": ["The onsets share the error of HSE06's gap. In our tests on 80 compounds of Cu or Ag, HSE06 missed the measured gap by 0.35 eV on average, and was usually too narrow.", "Coordinates of k are in the reciprocal axes of the conventional cell.", "The remaining notes are on the crystal's structure and ground state.", "r²SCAN puts Cu's and Ag's filled d levels too high, so such a compound's gap is typically 0.8 to 1.5 eV too narrow, and can close."], "caution": "Some of these results are doubtful; see the notes after them.", "structure": {"cell": {"a": 6.431, "b": 9.896, "c": 11.027, "beta": 123.98}, "sites": [["Ag", "4e", 0.0716, 0.0843, 0.4106], ["Ag", "4e", 0.2003, 0.6219, 0.4252], ["Ag", "4e", 0.3237, 0.094, 0.8023], ["Ag", "4e", 0.3473, 0.125, 0.0584], ["Ag", "4e", 0.4007, 0.6443, 0.1175], ["Ge", "4e", 0.2468, 0.6133, 0.7587], ["O", "4e", 0.0817, 0.7092, 0.5957], ["O", "4e", 0.1141, 0.6406, 0.861], ["O", "4e", 0.2198, 0.0624, 0.2227], ["O", "4e", 0.4327, 0.1553, 0.6424]], "relaxed_in": "r²SCAN", "starting_structure": "a measured one from the Crystallography Open Database"}, "values": {"refractive_index_at_long_wavelengths": 2.57, "electronic_permittivity": 6.61, "refractive_index_at_589_nm": 3.15, "refractive_index_at_589_nm_by_polarisation": {"at 20° from a": 2.92, "along b": 3.14, "at 54° from c": 3.38}, "birefringence_at_long_wavelengths": 0.106, "birefringence_at_589_nm": 0.458, "abbe_number": null, "onset_of_direct_absorption_at_1_per_μm_eV": 2.01, "onset_above_band_gap_eV": 0.32, "onset_of_direct_absorption_at_10_per_μm_eV": 2.32, "direct_absorption_at_589_nm_per_μm": 1.5, "efficiency_of_an_ideal_solar_cell_0.5_μm_thick_by_direct_absorption_percent": 18.9}, "ground_state": {"method": "r²SCAN", "program": "dft", "energy_above_hull_meV_per_atom": 0, "magnetic_order": "none"}, "notes_on_the_results": {"notes": ["Every transition is moved up by 0.80 eV, which makes the least direct gap 1.86 eV, as in HSE06. The band gap in HSE06 is 1.69 eV, and without phonons nothing is absorbed between the two.", "The transition across r²SCAN's least direct gap, at the zone-boundary point k = (0, 0.5, 0.5), is weak: its Kane energy 2|p|²/m is 0.06 eV, as a mean over polarisations. Several states lie at each end, and the Kane energy is summed over those at one end. The first transition at that point whose mean Kane energy is 1 eV or more lies 2.97 eV higher.", "Some polarisation reaches 1 per μm at 1.96 eV, and at 2.16 eV all of them do, a spread of 0.19 eV. The first polarisation lies along c and the last at 13° from a, 41° apart.", "Up to 9 eV, the mean ε₂, smoothed by 0.1 eV, has a peak of 6.1 at 2.6 eV.", "Light of 589 nm lies above the direct gap, so the index there is the real part of a complex one, which we haven't tested and which can change fast with the wavelength. The mean index rises by 0.2057 from 656 to 486 nm, for an Abbe number of 10.5, which doesn't count, since the crystal absorbs at or near those wavelengths.", "Sunlight (AM1.5G) offers 22.9 mA/cm² above the band gap of 1.69 eV, of which a film 500 nm thick on a mirror, with no reflection at its front, absorbs 14.9 by direct transitions. With only the radiative loss of a perfect absorber with that gap, a film's efficiency would be 18.9%."]}, "run_times": {"this_property": ["HSE06 single point with band energies (40 atoms, 24 k-points, bands at 5 k-points): 65 s on 32 vCPUs (Intel Xeon).", "r²SCAN single point with independent-particle optics (40 atoms, 36 k-points, 389 bands, k·p interpolation between the k-points): 1.7 min on 16 vCPUs (AMD EPYC).", "r²SCAN single point with independent-particle optics (40 atoms, 36 k-points, 1 k-point for the optics, 52 empty bands): 33 s on 16 vCPUs (AMD EPYC).", "Together these used 71 vCPU-minutes."]}}